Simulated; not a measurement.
{"formula": "KBi2CuS4", "space_group": "Cmc2_1", "property": "point defect", "of": {"defect": "interstitial H"}, "method": {"name": "HSE06 supercell at one k-point, with the atoms held where r²SCAN left them after a search in PBEsol, and corrected for its size", "program": "VASP 6.6.1, with our DFT code for the band gap and the permittivities, and pydefect 0.10.1 for the correction", "known_error": "Hydrogen's levels were 0.09 eV from measured ones on average in eight semiconductors."}, "notes": ["Only its likeliest places were calculated, so a lower one may have been missed. Only the nearest neighbours are listed, so longer bonds may be left out.", "A shallow level's depth isn't the hybrid's own, since the model takes its mass and permittivity from the study in r²SCAN.", "The remaining notes are on the crystal's structure and ground state.", "The ground state's two gaps alone don't show whether spin–orbit coupling has inverted the bands.", "r²SCAN puts Cu's and Ag's filled d levels too high, so such a compound's gap is typically 0.6 to 1.1 eV too narrow, and can close.", "With spin–orbit coupling a gap in r²SCAN is usually too narrow, unless the bands are inverted, so it needn't be nearer the real one than the gap without."], "structure": {"cell": {"a": 4.022, "b": 13.821, "c": 14.33}, "sites": [["K", "4a", 0, 0.1112, 0], ["Bi", "4a", 0, 0.3493, 0.2098], ["Bi", "4a", 0, 0.3817, 0.827], ["Cu", "4a", 0, 0.1486, 0.5262], ["S", "4a", 0, 0.0158, 0.78], ["S", "4a", 0, 0.2546, 0.373], ["S", "4a", 0, 0.2671, 0.6431], ["S", "4a", 0, 0.4289, 0.0065]], "relaxed_in": "r²SCAN", "starting_structure": "a measured one from the Crystallography Open Database"}, "values": {"host_band_gap_eV": 1.5, "stable_charges": [1, 0], "transition_levels": [{"charges": "+1/0", "above_valence_band_eV": 1.5, "below_conduction_band_eV": 0.0, "kind": "shallow donor"}]}, "ground_state": {"method": "r²SCAN", "program": "our DFT code", "energy_above_hull_meV_per_atom": 1, "magnetic_order": "none"}, "notes_on_the_results": {"notes": ["Charges from +1 to −1 were calculated, in a supercell of 80 atoms whose images lie 12.2 Å apart. There, at one mean-value k-point, away from Γ, VASP relaxed twelve defect structures with PBEsol, and then, with r²SCAN, the best at each charge that the defect held. A relaxation stops, often at its first step in the second functional, once it is predicted to gain under 4 meV more in the first or 8 meV in the second, and that gain is counted. One that runs out of steps may have up to 50 meV left. The size correction (after Kumagai and Oba) uses a static permittivity of 30 to over 200 by axis.", "VASP then ran HSE06 on three of the defect's structures and on the perfect cell, with the atoms held. Those are the states that were stable in r²SCAN or might become so, and the hybrid hasn't tested any other charge. The valence-band top is the perfect cell's highest level, moved by r²SCAN's step from its k-point to the true top, and the gap of 1.5 eV is HSE06's by our DFT code. These values leave out spin–orbit coupling, which narrows the ground state's gap by 0.58 eV.", "As the Fermi level rises through the gap, the defect's charge goes from +1 to 0. (+1/0) is shallow: no deeper state of its electron was found, and a hydrogen-like model with a calculated band mass of 0.33 free-electron masses binds it by under 0.01 eV. No negative state was found to be stable in the gap (though the crossing (+1/−1) lies only 0.02 eV inside the conduction band).", "Counting from the valence-band top, the study from r²SCAN's energies, in the same gap, has (+1/−1) at 1.44 eV.", "At a charge of +1, it has 1 S at 1.35 Å."]}, "run_times": {"this_property": ["Our DFT code, r²SCAN single point (16 atoms, 24 k-points): 19 s on 4 vCPUs (AMD EPYC).", "Our DFT code, HSE06 single point (16 atoms, 40 k-points): 87 s on 32 vCPUs (AMD EPYC).", "Our DFT code, r²SCAN single point with band energies (16 atoms, 54 k-points, bands at 4 k-points): 24 s on 4 vCPUs (AMD EPYC).", "Our DFT code, r²SCAN DFPT Γ-point phonons, permittivity and Born charges with their ground state (16 atoms, 80 k-points, 363-point k-mesh for the density and further k-points of its own for the field's response): 12 s on one H100 GPU.", "Our DFT code, r²SCAN DFPT Γ-point phonons with their ground state (16 atoms, 240 k-points): 2.5 min on 16 vCPUs (AMD EPYC).", "pydefect, finite-size charge corrections, 21 runs: 2 to 3 s each on 4 vCPUs (Intel Xeon), summing to 49 s.", "Its runs, timed or not, include those on the perfect crystal, and the semilocal search for the defect's structures."]}}